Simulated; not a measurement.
{"material": "amorphous Si₀.₉Zn₀.₁O₁.₉ on 4H-SiC", "family": "amorphous insulators on GaN and silicon carbide", "design": {"channel": "4H-SiC", "host": "Si", "guest": "Zn", "share": 0.1, "nitrogen": 0}, "what": "one cell of amorphous Si₀.₉Zn₀.₁O₁.₉", "formula": "Zn4O76Si36", "method": "Quenched from the melt with the learned potential PET-MAD, which also gave the vibrations, and relaxed with its cell in r²SCAN (our DFT code). The gap with vibrations is from one snapshot, so its difference from the gap at rest is noisy. A gap is at Γ. It passes over one filled level for every 20 anions, and up to as many empty ones that are spread over fewer than ten atoms. The optical permittivity is from r²SCAN in VASP.", "check_against_measurements": {"summary": "Barriers for holes were compared with 18 photoemission values from three groups, mostly of simple oxides on GaN. A change of insulator within one group's values was 0.63 eV off, against 1.03 eV for predicting no change, but among the metal oxides alone it was hardly better than predicting no change. Barriers for electrons failed the same check (1.6 eV off, no better than no change), and oxynitrides, the interface's own dipole and the other properties are unchecked.", "properties": {"barrier for holes": {"bar": "missed, with an error in a change of 0.63 eV, where 0.5 was allowed and predicting no change gives 1.03", "least_change_taken_as_resolved": "0.65 eV"}}, "failed": {"barrier for electrons": "an error in a change of 1.63 eV, against a bar of 0.50 and 1.60 for predicting no change"}}, "known_limit": "Against 12 measured cases on GaN and SiC, ten of this method's conduction edges were within about 0.8 eV, as often high as low. MgO's was about 3 eV too low, and that of an oxide of Al and Ti 1.5 eV too high. So a change in the barrier for electrons between insulators was no better than predicting none.", "caveats": ["By our own rule, a cell is partly crystallised if its cations' strongest Bragg peak is over half a perfect crystal's. Glassy ones have 0.15 to 0.4 of it, and some lie between.", "The hybrid's gaps of these glasses can miss those of real films by about 2 eV either way. Silica's is 9.9 eV against a measured 8.9 (Afanas'ev and Stesmans, 2000), and MgO's barriers on GaN are 2.3 eV for holes and 0.1 for electrons, against a measured 1.2 and 2.8 (Supardan and colleagues, 2019)."], "quench_ps": 13.8, "partly_crystallised": false, "density_g_cm3": 2.415, "optical_permittivity_zz": 2.211, "gap_ev": {"r2scan": 5.296, "hse06": 6.518, "dielectric_dependent_pbe0": 9.386, "dielectric_dependent_pbe0_with_vibrations": 8.929}, "cations": {"Si": {"anions_around": 4.0, "median_bond_angstrom": 1.617}, "Zn": {"anions_around": 2.25, "median_bond_angstrom": 1.769}}, "largest_force_left_ev_angstrom": 0.045, "structure_from_learned_potential": {"lattice_angstrom": [[11.942, 0.0, 0.0], [0.0, 11.942, 0.0], [0.0, 0.0, 11.942]], "sites_fractional": [["Si", 0.7598, 0.4654, 0.6896], ["O", 0.183, 0.9783, 0.9095], ["O", 0.8494, 0.5486, 0.2766], ["O", 0.4265, 0.4584, 0.6724], ["O", 0.3672, 0.7083, 0.6878], ["O", 0.9767, 0.9275, 0.9608], ["Si", 0.9285, 0.8885, 0.0808], ["Si", 0.6199, 0.226, 0.0851], ["O", 0.9784, 0.8354, 0.5451], ["Si", 0.8836, 0.0837, 0.2247], ["O", 0.3361, 0.4917, 0.8753], ["O", 0.2249, 0.392, 0.3514], ["Si", 0.3518, 0.2262, 0.0895], ["Zn", 0.2967, 0.6458, 0.8014], ["O", 0.3841, 0.254, 0.4151], ["O", 0.6532, 0.1961, 0.822], ["O", 0.5821, 0.6215, 0.8728], ["Zn", 0.1521, 0.9302, 0.3118], ["O", 0.9246, 0.1095, 0.3516], ["O", 0.3795, 0.8892, 0.5689], ["Si", 0.4146, 0.5225, 0.173], ["Si", 0.9819, 0.5157, 0.5768], ["O", 0.0165, 0.3959, 0.2749], ["O", 0.934, 0.6261, 0.5156], ["Si", 0.7238, 0.1086, 0.8983], ["Si", 0.056, 0.6191, 0.7941], ["O", 0.9471, 0.5061, 0.0898], ["O", 0.9629, 0.9814, 0.177], ["O", 0.9696, 0.5469, 0.8755], ["O", 0.6692, 0.2572, 0.2047], ["O", 0.3758, 0.7054, 0.4615], ["O", 0.8973, 0.1893, 0.1384], ["O", 0.949, 0.3344, 0.9657], ["O", 0.5876, 0.2454, 0.4879], ["Si", 0.3217, 0.1735, 0.7261], ["Si", 0.4013, 0.4002, 0.7918], ["O", 0.4217, 0.6133, 0.2721], ["O", 0.0582, 0.4539, 0.4856], ["O", 0.0098, 0.0972, 0.5657], ["Si", 0.0942, 0.3738, 0.3843], ["Si", 0.2676, 0.4567, 0.9941], ["O", 0.8745, 0.4428, 0.6214], ["Si", 0.3319, 0.3205, 0.3102], ["O", 0.2006, 0.1422, 0.6744], ["O", 0.5647, 0.6327, 0.6507], ["O", 0.0642, 0.5407, 0.6816], ["Si", 0.3049, 0.0293, 0.9366], ["Si", 0.4659, 0.19, 0.5041], ["O", 0.0658, 0.604, 0.2425], ["O", 0.6652, 0.1111, 0.0223], ["Si", 0.7004, 0.9235, 0.1696], ["Si", 0.499, 0.8788, 0.0088], ["Si", 0.0894, 0.0629, 0.6703], ["Si", 0.6443, 0.6628, 0.757], ["O", 0.0506, 0.1358, 0.9922], ["Si", 0.6454, 0.3247, 0.8645], ["O", 0.7541, 0.037, 0.2267], ["O", 0.4872, 0.517, 0.4729], ["Si", 0.0563, 0.0264, 0.9112], ["Si", 0.6636, 0.794, 0.3989], ["Si", 0.6266, 0.9158, 0.7793], ["O", 0.301, 0.5376, 0.098], ["Si", 0.0812, 0.8137, 0.6312], ["O", 0.5639, 0.9655, 0.6694], ["O", 0.8492, 0.1499, 0.9215], ["O", 0.7926, 0.8852, 0.0768], ["O", 0.5162, 0.5357, 0.0817], ["O", 0.3152, 0.2968, 0.7847], ["O", 0.377, 0.9362, 0.0031], ["O", 0.299, 0.2295, 0.2146], ["O", 0.6486, 0.4408, 0.613], ["O", 0.5861, 0.8768, 0.4701], ["O", 0.4752, 0.0575, 0.4775], ["O", 0.1356, 0.4403, 0.9842], ["O", 0.1885, 0.7577, 0.5662], ["O", 0.7267, 0.9948, 0.8261], ["Si", 0.0357, 0.122, 0.4334], ["O", 0.2884, 0.1278, 0.026], ["O", 0.5448, 0.9041, 0.885], ["Zn", 0.6309, 0.2546, 0.3464], ["Zn", 0.7662, 0.612, 0.1704], ["O", 0.3272, 0.3393, 0.0211], ["O", 0.14, 0.0484, 0.395], ["O", 0.6762, 0.7931, 0.7535], ["O", 0.5929, 0.68, 0.3842], ["O", 0.9626, 0.771, 0.3403], ["O", 0.4838, 0.7449, 0.0247], ["O", 0.6601, 0.3262, 0.9997], ["O", 0.0745, 0.2498, 0.4267], ["O", 0.4193, 0.4037, 0.2429], ["O", 0.5774, 0.9257, 0.1107], ["O", 0.7797, 0.7733, 0.4642], ["O", 0.4853, 0.2084, 0.0909], ["O", 0.021, 0.0691, 0.7873], ["Si", 0.9125, 0.7488, 0.4643], ["Si", 0.9679, 0.5112, 0.2241], ["O", 0.1613, 0.8031, 0.2392], ["O", 0.6926, 0.8352, 0.2727], ["O", 0.4154, 0.1932, 0.6303], ["O", 0.9745, 0.7679, 0.1219], ["Si", 0.9362, 0.2072, 0.0079], ["O", 0.7592, 0.5943, 0.7338], ["Si", 0.5009, 0.9459, 0.5493], ["Si", 0.5315, 0.5104, 0.6012], ["Si", 0.0452, 0.737, 0.2364], ["Si", 0.4672, 0.6301, 0.3982], ["O", 0.031, 0.7427, 0.7371], ["O", 0.7447, 0.3911, 0.8023], ["O", 0.6911, 0.6682, 0.0574], ["O", 0.5209, 0.3696, 0.8421], ["Si", 0.5705, 0.64, 0.0093], ["O", 0.1639, 0.6345, 0.871], ["O", 0.13, 0.9344, 0.665], ["Si", 0.3259, 0.7636, 0.5745], ["Si", 0.0012, 0.4593, 0.9752], ["O", 0.3574, 0.0806, 0.8204]]}, "structure_after_r2scan": {"lattice_angstrom": [[11.747, -0.315, -0.077], [-0.315, 12.604, 0.348], [-0.077, 0.348, 11.576]], "sites_fractional": [["Si", 0.7611, 0.4862, 0.7041], ["O", 0.1784, 0.9977, 0.9183], ["O", 0.859, 0.555, 0.2617], ["O", 0.4253, 0.4687, 0.6698], ["O", 0.3715, 0.7322, 0.6985], ["O", 0.9679, 0.9474, 0.9517], ["Si", 0.9187, 0.8983, 0.0722], ["Si", 0.6197, 0.214, 0.0923], ["O", 0.9718, 0.8221, 0.5506], ["Si", 0.8743, 0.0742, 0.2213], ["O", 0.3377, 0.472, 0.8722], ["O", 0.2318, 0.3778, 0.3816], ["Si", 0.3492, 0.2178, 0.1096], ["Zn", 0.3221, 0.6324, 0.8063], ["O", 0.4012, 0.2524, 0.432], ["O", 0.6555, 0.2078, 0.8138], ["O", 0.5622, 0.6314, 0.8735], ["Zn", 0.1395, 0.9606, 0.2804], ["O", 0.9109, 0.0973, 0.3523], ["O", 0.3926, 0.8738, 0.5253], ["Si", 0.408, 0.5151, 0.1809], ["Si", 0.9919, 0.5209, 0.5774], ["O", 0.0378, 0.4252, 0.277], ["O", 0.9497, 0.6224, 0.5], ["Si", 0.7108, 0.1125, 0.8923], ["Si", 0.0726, 0.6127, 0.7938], ["O", 0.9681, 0.5068, 0.0808], ["O", 0.9544, 0.9809, 0.1748], ["O", 0.9774, 0.5329, 0.8627], ["O", 0.6885, 0.2304, 0.2099], ["O", 0.3507, 0.6787, 0.4739], ["O", 0.8974, 0.1791, 0.1358], ["O", 0.9338, 0.3328, 0.9686], ["O", 0.6132, 0.2343, 0.5009], ["Si", 0.3361, 0.1687, 0.7327], ["Si", 0.4004, 0.3938, 0.7849], ["O", 0.3987, 0.6067, 0.2712], ["O", 0.0537, 0.4403, 0.4999], ["O", 0.0295, 0.0837, 0.5493], ["Si", 0.0938, 0.375, 0.394], ["Si", 0.2675, 0.4291, 0.9921], ["O", 0.8774, 0.4674, 0.6389], ["Si", 0.3374, 0.3186, 0.3301], ["O", 0.2235, 0.1198, 0.6695], ["O", 0.5635, 0.6415, 0.6454], ["O", 0.0871, 0.5533, 0.6728], ["Si", 0.3046, 0.0327, 0.9599], ["Si", 0.486, 0.1817, 0.5141], ["O", 0.0713, 0.6311, 0.23], ["O", 0.6462, 0.1098, 0.0177], ["Si", 0.6944, 0.9149, 0.1636], ["Si", 0.4825, 0.8679, 0.0116], ["Si", 0.101, 0.0534, 0.6642], ["Si", 0.6387, 0.6729, 0.7593], ["O", 0.05, 0.1502, 0.9807], ["Si", 0.6459, 0.3238, 0.8656], ["O", 0.7439, 0.024, 0.2198], ["O", 0.4945, 0.5263, 0.4661], ["Si", 0.0538, 0.0447, 0.9066], ["Si", 0.6637, 0.7957, 0.3982], ["Si", 0.6176, 0.9118, 0.7798], ["O", 0.295, 0.5039, 0.0988], ["Si", 0.0803, 0.8113, 0.6383], ["O", 0.5563, 0.9537, 0.6621], ["O", 0.8423, 0.1465, 0.9177], ["O", 0.7815, 0.8934, 0.0613], ["O", 0.5121, 0.5423, 0.0904], ["O", 0.3167, 0.2912, 0.7645], ["O", 0.3654, 0.9283, 0.0114], ["O", 0.2946, 0.2374, 0.233], ["O", 0.6512, 0.461, 0.6195], ["O", 0.6132, 0.8957, 0.4581], ["O", 0.4849, 0.0602, 0.4726], ["O", 0.1342, 0.4138, 0.9708], ["O", 0.1876, 0.7707, 0.5689], ["O", 0.7061, 0.0043, 0.8245], ["Si", 0.0338, 0.1277, 0.4155], ["O", 0.2928, 0.1078, 0.067], ["O", 0.5286, 0.8912, 0.8828], ["Zn", 0.6573, 0.234, 0.3562], ["Zn", 0.775, 0.6285, 0.1607], ["O", 0.3213, 0.3149, 0.0183], ["O", 0.1366, 0.0805, 0.3501], ["O", 0.6732, 0.7987, 0.7593], ["O", 0.5602, 0.7098, 0.3833], ["O", 0.9566, 0.7745, 0.3347], ["O", 0.4658, 0.7392, 0.0307], ["O", 0.6579, 0.3149, 0.0049], ["O", 0.0458, 0.2549, 0.4151], ["O", 0.4239, 0.4051, 0.2591], ["O", 0.566, 0.9122, 0.1132], ["O", 0.7734, 0.7491, 0.4668], ["O", 0.4848, 0.2079, 0.1183], ["O", 0.0266, 0.0804, 0.7738], ["Si", 0.9114, 0.7405, 0.4629], ["Si", 0.983, 0.5287, 0.2161], ["O", 0.1544, 0.8318, 0.2317], ["O", 0.7063, 0.8242, 0.267], ["O", 0.4424, 0.1763, 0.6461], ["O", 0.9637, 0.7828, 0.1125], ["Si", 0.9315, 0.2072, 0.0017], ["O", 0.7529, 0.6062, 0.7492], ["Si", 0.5112, 0.9437, 0.5303], ["Si", 0.5348, 0.523, 0.5996], ["Si", 0.0424, 0.7547, 0.2293], ["Si", 0.4478, 0.6324, 0.3981], ["O", 0.0386, 0.7325, 0.7478], ["O", 0.7454, 0.4047, 0.8157], ["O", 0.6831, 0.6848, 0.0556], ["O", 0.5205, 0.3634, 0.838], ["Si", 0.5584, 0.6485, 0.0137], ["O", 0.1824, 0.6202, 0.8748], ["O", 0.1208, 0.9279, 0.6771], ["Si", 0.3258, 0.7629, 0.5715], ["Si", 0.003, 0.4476, 0.9692], ["O", 0.3675, 0.098, 0.8505]]}, "run_times": ["r²SCAN and HSE06 on the channel's crystal in our DFT code (8 atoms): 8 s on 16 vCPUs (Intel Xeon).", "melt, quench and vibrations of the glass with PET-MAD, 6 runs (116 atoms): 1,247 to 2,965 s each on 4 vCPUs (AMD EPYC, Intel Xeon).", "r²SCAN relaxation of the glass in our DFT code, 6 runs (116 atoms): 167 to 259 s each on 16 vCPUs (AMD EPYC, Intel Xeon).", "levels of the glass in our DFT code, once with HSE06 and twice with dielectric-dependent PBE0, 6 runs (116 atoms): 216 to 389 s each on 16 vCPUs (AMD EPYC, Intel Xeon).", "melt and quench of the insulator on the channel with PET-MAD, 10 runs (290 atoms): 1,285 to 1,750 s each on 16 vCPUs (AMD EPYC).", "r²SCAN relaxation of the stack in our DFT code, 10 runs (386 atoms): 127 to 321 s each on 16 vCPUs (AMD EPYC, Intel Xeon)."]}